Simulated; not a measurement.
{"formula": "SrNp2F11", "space_group": "Ibam", "property": "band gap", "method": {"name": "HSE06, without phonons or spin–orbit coupling", "program": "dft", "known_error": "We have no test on such magnets, and in our tests on four magnetic dioxides of actinides HSE06 missed the measured gap by 0.3 eV on average."}, "notes": ["The least direct gap is taken within one spin.", "HSE06 with spin–orbit coupling isn't set up here for magnets.", "Spin–orbit coupling, which is left out, splits a partly filled f shell, and may change this gap markedly.", "Coordinates of k are in the reciprocal axes of the conventional cell.", "The remaining notes are on the crystal's structure and ground state.", "A partly filled 5f shell has several states in r²SCAN, and a calculation can end in one that is up to 0.1 eV per atom above the lowest, with another gap and another ranking of the magnetic orders.", "The ground state's moments on neptunium are the spins alone, without the orbital moments that spin–orbit coupling brings. The real moments on neptunium, and their order, may be quite different, or they may vanish.", "r²SCAN can give a metal moments that are too large, or that the real one lacks, and can choose the wrong order."], "caution": "Some of these results are doubtful; see the notes after them.", "values": {"band_gap_eV": 0.32, "gap_type": "between opposite spins", "valence_top_at": "zone-boundary point k = (0.5, 0, 0.5)", "conduction_bottom_at": "zone-boundary point k = (0, 0, 1)", "least_direct_gap_eV": 0.36, "least_direct_gap_at": "zone-boundary point k = (0, 0, 1)", "band_gap_with_spin_orbit_eV": null}, "structure": {"cell": {"a": 8.439, "b": 10.48, "c": 11.406}, "sites": [["Sr", "4a", 0, 0, 0.25], ["Np", "8j", 0.1486, 0.3199, 0], ["F", "4d", 0.5, 0, 0], ["F", "8j", 0.13, 0.7151, 0], ["F", "16k", 0.093, 0.1897, 0.1355], ["F", "16k", 0.2325, 0.0724, 0.3707]], "relaxed_in": "r²SCAN", "starting_structure": "a calculated one from the Alexandria database"}, "ground_state": {"method": "r²SCAN", "program": "dft", "energy_above_hull_meV_per_atom": 25, "band_gap_eV": 0.0, "band_gap_with_spin_orbit_eV": 0.0, "magnetic_order": "ferrimagnetic"}, "notes_on_the_results": {"notes": ["The valence top is in the majority spin, and the conduction bottom in the other.", "HSE06's state is the lower of two that were found with the d or f orbitals filled differently, by 6 meV per atom.", "The remaining notes are on the crystal's structure and ground state.", "The ground state's Fermi level lies less than 0.1 eV above a gap of about 0.4 eV, with 2 electrons between them for every 28 atoms, and less than 0.1 eV below a gap of about 1.3 eV, with 2 holes between them for every 28 atoms. r²SCAN puts the filled 5f levels of neptunium too high and the empty ones too low, which can close a gap, and then makes its magnetic order unreliable. Such salts are usually insulators, so the real crystal may well have a gap."]}, "run_times": {"this_property": ["HSE06 single point with band energies, with its SCF unconverged, 3 runs (28 atoms, 32 k-points, spin-polarised): from 1.7 h to 3.3 h (both of those: bands at 3 k-points) on 32 vCPUs, summing to 6.9 h.", "HSE06 single point with band energies, 3 runs (28 atoms, 32 k-points, spin-polarised): from 2.0 h (bands at 3 k-points) to 2.9 h (bands at 8 k-points) on 32 vCPUs (AMD EPYC), summing to 7.1 h.", "PBEsol+U single point, with its SCF unconverged (28 atoms, 8 k-points, spin-polarised): 87 s on 4 vCPUs (AMD EPYC).", "PBEsol+U single point, 2 runs (28 atoms, 8 k-points, spin-polarised): 23 s to 3.2 min each on 4 vCPUs (AMD EPYC).", "PBEsol+U search for the lowest filling of the orbitals (28 atoms, 8 k-points, spin-polarised, light settings): 7.9 min on 4 vCPUs (AMD EPYC).", "Together these used 450 vCPU-hours."]}}